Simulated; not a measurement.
{"formula": "HfWCr", "space_group": "Imma", "property": "plasma frequency and Fermi velocity", "method": {"name": "r²SCAN", "program": "The DFT code and BoltzTraP2 26.3.1", "known_error": "In our tests on 28 metals, its plasma frequencies missed the measured ones by 13% in the median and were mostly too high, most of all in the magnets Fe and FeSn, at 1.7 and 2.6 times the measured."}, "notes": ["BoltzTraP2 interpolated the bands from 544 irreducible k-points. The sums over the Fermi surface are at 300 K, without spin–orbit coupling. The plasma frequency is Drude's, unscreened. All electrons are taken to have one mean free path λ, which isn't calculated. Correlations that make electrons heavier are left out.", "These are the figures of the magnetic order that is given, and can change much with that order.", "The remaining notes are on the crystal's structure and ground state.", "r²SCAN puts the magnetic metals Cr, Fe and Co too low in energy beside many of their compounds, so one that has been made can seem unstable, most of all where that element is among its competing phases.", "r²SCAN can give a metal moments that are too large, or that the real one lacks, and can choose the wrong order."], "structure": {"cell": {"a": 5.148, "b": 5.28, "c": 7.318}, "sites": [["Hf", "4e", 0, 0.25, 0.6237], ["W", "4a", 0, 0, 0], ["Cr", "4c", 0.25, 0.25, 0.25]], "relaxed_in": "r²SCAN", "starting_structure": "a calculated one from the Alexandria database"}, "values": {"plasma_frequency_eV": 3.88, "rms_fermi_velocity_1e5_m_per_s": 4.9, "resistivity_times_mean_free_path_1e-16_ohm_m2": 17.2, "lowest_plasma_frequency_eV": 3.68, "highest_plasma_frequency_eV": 4.02, "resistivity_times_mean_free_path_along_best_axis_1e-16_ohm_m2": 15.7, "resistivity_times_mean_free_path_along_worst_axis_1e-16_ohm_m2": 18.2}, "ground_state": {"method": "r²SCAN", "program": "dft", "energy_above_hull_meV_per_atom": 63, "magnetic_order": "antiferromagnetic"}, "notes_on_the_results": {"notes": ["The plasma frequency is 4.02 eV along b, 3.94 along c and 3.68 along a, with a root mean square of 3.88. On their own k-mesh, these sums have 0.40 states per eV and atom at the Fermi level.", "The resistivity times λ is 15.7 × 10⁻¹⁶ Ω m² along c, 18.1 along b and 18.2 along a, with a harmonic mean of 17.2."]}, "run_times": {"this_property": ["r²SCAN single point with band energies, 3 runs (6 atoms, 10×10×10 k-mesh, spin-polarised): from 27 s (bands at 205 k-points) to 33 s (bands at 544 k-points) on 16 vCPUs (AMD EPYC), summing to 90 s.", "BoltzTraP2, band interpolation and Boltzmann transport, 2 runs (6 atoms, 12 bands): 12 s (205 irreducible k-points) and 13 s (544 irreducible k-points) on 4 vCPUs (AMD EPYC).", "Together these used 26 vCPU-minutes."]}}